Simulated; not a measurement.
{"formula": "KBr", "space_group": "Fm-3m", "property": "a first look at the mean thermal expansion and, from orthorhombic up, each axis's", "method": {"name": "quasi-harmonic phonons in a learned potential, starting from the crystal as relaxed in r²SCAN+rVV10", "program": "the learned potential PET-MAD", "settings": {"potential": "PET-MAD"}, "run_in": "PET-MAD", "by_quantity": ["bulk modulus: PET-MAD, Reuss's bound at 300 K, on a structure that the potential relaxed and DFT didn't", "Grüneisen parameter, linear thermal expansion: PET-MAD, quasi-harmonic to first order, on a structure that the potential relaxed and DFT didn't, at 300 K", "heat capacity: PET-MAD, quasi-harmonic to first order, at constant pressure, on a structure that the potential relaxed and DFT didn't, at 300 K"], "in_general": "The potential, not DFT, relaxes the crystal, whose phonons are calculated with it pulled and pushed. Grüneisen's relation gives the expansion, at the volume of 0 K. A potential's phonons can change erratically with strain. Which axis expands most is often wrong. The potential gives the forces and stresses. Our own scripts relax the crystal and take its compliance and force constants by finite differences, phonopy interpolates those, and the scripts sum over the modes.", "caveats": ["This first-order formula was chosen here over the full quasi-harmonic one because it matched measured expansions better, and this crystal may have been among those compared."]}, "values": {"mean_linear_thermal_expansion_at_300_K_by_a_learned_potential_in_10⁻⁶/K": 37.5, "mean_linear_thermal_expansion_from_300_to_1000_K_by_a_learned_potential_in_10⁻⁶/K": null, "mean_Grüneisen_parameter_at_300_K_by_a_learned_potential": 1.42, "thermal_pressure_coefficient_at_300_K_by_a_learned_potential_in_MPa/K": 1.59, "Reuss_bulk_modulus_at_300_K_by_a_learned_potential_in_GPa": "12.6 (and 14.6 at 0 K without vibrations)", "heat_capacity_at_constant_pressure_at_300_K_by_a_learned_potential_in_J/(K·mol_of_atoms)": 25.7, "thermal_expansion_along_a_at_300_K_by_a_learned_potential_in_10⁻⁶/K": 37.5, "thermal_expansion_along_b_at_300_K_by_a_learned_potential_in_10⁻⁶/K": 37.5, "thermal_expansion_along_c_at_300_K_by_a_learned_potential_in_10⁻⁶/K": 37.5}, "structure": {"cell": {"a": 6.54}, "sites": [["K", "4a", 0, 0, 0], ["Br", "4b", 0.5, 0.5, 0.5]], "relaxed_in": "r²SCAN+rVV10", "starting_structure": "a measured one from the Crystallography Open Database"}, "notes_on_the_results": {"notes": ["Thermal expansion, quasi-harmonic to first order, in the learned potential PET-MAD, which learned r²SCAN. The potential itself relaxed the crystal, to 36.08 Å³ per atom, and every value here is for that structure, which DFT didn't relax. The phonons are on a dense mesh, with the crystal pulled and pushed a little. It leaves out electrons, spins, defects, melting and other changes of phase, and any anharmonicity beyond the modes' shift with strain.", "At 300 K the mean linear coefficient is 37.5 × 10⁻⁶/K. The mean coefficient is 32.1 at 100 K, 36.5 at 200 K, 37.8 at 400 K and 37.9 at 500 K. By 700 K its mean length has changed by over 1.7%, beyond which this first-order theory isn't trusted. At face value, and if the crystal stays solid, it gives an average of 38.0 from 300 to 1000 K, which isn't counted as a result. The modes and the stiffness are kept as at 0 K, so a real crystal's coefficient usually rises further when hot.", "At 300 K the coefficient is the mean Grüneisen parameter, 1.42, times the heat capacity, 1.12 J/(K cm³), over three times the bulk modulus, 14.1 GPa by Reuss's bound, all at the volume that zero-point motion gives at 0 K. The first two multiply to the thermal pressure coefficient, by which the pressure rises at fixed volume: 1.59 MPa/K.", "The lowest third of the modes, at 53 cm⁻¹ on average and with 78% of their kinetic energy on Br, have a Grüneisen parameter of 0.75, and add 6.6 × 10⁻⁶/K to the mean coefficient. For the middle third (91 cm⁻¹, 53% on Br) those are 1.73 and 15.3, and for the highest (125 cm⁻¹, 80% on K) 1.79 and 15.6.", "Zero-point motion changes the static crystal's volume by +0.81%, and warming to 300 K by a further +2.73%. That takes the bulk modulus from the static crystal's 14.6 GPa to 12.6. The heat capacity at 300 K is 24.5 J/(K·mol of atoms) at constant volume, and 25.7 at constant pressure."]}, "run_times": {"this_calculation": ["The learned potential PET-MAD, relaxation (2 atoms): 12 s on 4 vCPUs (AMD EPYC).", "The learned potential PET-MAD, relaxation, and quasi-harmonic phonons in supercells (2-atom unit cell): 26 s on 4 vCPUs (AMD EPYC).", "Together these used 2.5 vCPU-minutes."]}}